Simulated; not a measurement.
{"formula": "Pu(OH)2Cl", "space_group": "P2_1/m", "property": "relaxed structure and formation energy", "method": {"name": "r²SCAN", "program": "dft", "known_error": "On compounds of Pa to Cm in our tests, with or without rVV10, it missed over 50 measured formation enthalpies by 0.07 to 0.08 eV per atom and 147 volumes by 2.2% on average."}, "notes": ["A learned potential took the relaxation's first steps, and DFT finished it. No distortion of lower symmetry was looked for, except any that an order of spins or orbitals brings, so the crystal may be unstable against one.", "The values with spin–orbit coupling rest on a further run, with no atom moved and the spins started along c. All the others leave it out. With Pa to Cm we haven't tested the coupling's effect on the formation energy against measurement, and it can differ much between functionals and between programs.", "The hull is built from a list of measured and predicted phases of these elements, in the same method. Most of those were relaxed by a learned potential and then loosely by DFT, which in a few left the potential's cell as it was.", "In our tests the cohesive energies of Th to Cm missed by up to 1 eV per atom.", "The density takes Pu's mass number as 244.", "The formation energy leaves out zero-point energy, which matters with so much hydrogen.", "A label such as O1 counts that element's sites, in the structure's order.", "Our list of phases has no other structure of this formula, so none was compared.", "A partly filled 5f shell has several states in r²SCAN, and a calculation can end in one that is up to 0.1 eV per atom above the lowest, with another gap and another ranking of the magnetic orders.", "The moments on plutonium are the spins alone, without the orbital moment, which opposes the spin and is usually as large or larger. The real moments on plutonium, and their order, may be quite different, or they may vanish. With five 5f electrons plutonium's real moment is about 1 μB at most, and with six it is zero, so a larger spin here doesn't mean a larger real moment.", "Plutonium has no stable isotope, so this crystal is radioactive.", "Its gap is called direct or indirect in the zone of the magnetic cell, which is twice as large as the crystal's primitive cell and folds its bands. r²SCAN puts the filled 5f levels of plutonium too high and the empty ones too low, so the real gap may be much wider than r²SCAN's, as it was by 1.5 to 2 eV in our tests of three dioxides.", "Its two gaps alone don't show whether spin–orbit coupling has inverted the bands.", "With spin–orbit coupling a gap in r²SCAN is usually too narrow, unless the bands are inverted, so it needn't be nearer the real one than the gap without.", "r²SCAN can choose the wrong magnetic order, or give one to a crystal that really has none."], "caution": "Some of these results are doubtful; see the notes after them.", "structure": {"cell": {"a": 6.196, "b": 3.901, "c": 6.851, "beta": 113.57}, "sites": [["Pu", "2e", 0.1835, 0.25, 0.3631], ["O", "2e", 0.0779, 0.25, 0.6647], ["O", "2e", 0.6041, 0.25, 0.425], ["H", "2e", 0.2065, 0.25, 0.8036], ["H", "2e", 0.615, 0.25, 0.2882], ["Cl", "2e", 0.7437, 0.25, 0.9447]], "relaxed_in": "r²SCAN", "before_relaxation": {"source": "a calculated one from the Open Quantum Materials Database", "space_group": "P2_1/m", "cell": {"a": 6.202, "b": 3.901, "c": 6.781, "beta": 112.85}, "sites": [["Pu", "2e", 0.1859, 0.25, 0.3627], ["O", "2e", 0.0749, 0.25, 0.6676], ["O", "2e", 0.6034, 0.25, 0.4173], ["H", "2e", 0.2022, 0.25, 0.8091], ["H", "2e", 0.619, 0.25, 0.279], ["Cl", "2e", 0.744, 0.25, 0.9486]]}}, "values": {"formation_energy_eV_per_atom": -2.139, "energy_above_hull_meV_per_atom": 0, "cohesive_energy_eV_per_atom": 4.62, "band_gap_eV": 0.77, "gap_is_direct": true, "least_direct_gap_eV": 0.77, "density_g_per_cm3": 6.86, "volume_Å3_per_atom": 12.65, "magnetic_order": "antiferromagnetic", "kind_of_order_is_decided_in_this_method": false, "net_moment_μB_per_formula_unit": 0.0, "formation_energy_with_spin_orbit_eV_per_atom": -2.119, "band_gap_with_spin_orbit_eV": 0.51, "dimensions_of_bonding": 3, "is_polar": false, "nearest_neighbours_Å": {"O–H": 0.97, "Pu–O": 2.4, "H–Cl": 2.54}, "neighbours": {"Pu": "6 O (1 at 2.40, 3 at 2.47 and 2 at 2.49 Å) and 3 Cl (2 at 3.04 and 1 at 3.07 Å)", "O1": "1 H at 0.97 Å and 3 Pu (1 at 2.40 and 2 at 2.49 Å)", "O2": "1 H at 0.97 Å and 3 Pu at 2.47 Å", "H1": "1 O at 0.97 Å, facing 2 Cl at 2.54 Å (O–H···Cl 120°)", "H2": "1 O at 0.97 Å, facing 1 Cl at 2.77 Å (O–H···Cl 168°)", "Cl": "2 H at 2.54 Å (bonded to other atoms) and 3 Pu (2 at 3.04 and 1 at 3.07 Å)"}, "shortest_distances_of_other_pairs_Å": {"Pu–Pu": 3.9}, "lowest_mixture_of_other_formulas": [{"formula": "H2O", "space_group": "Cmc2_1", "share_of_atoms": 0.333, "formation_energy_eV_per_atom": -1.045, "structure_is_from": "the Materials Project"}, {"formula": "PuO2", "space_group": "Fm-3m", "share_of_atoms": 0.333, "formation_energy_eV_per_atom": -3.581, "structure_is_from": "the Materials Project"}, {"formula": "PuCl3", "space_group": "P6_3/m", "share_of_atoms": 0.222, "formation_energy_eV_per_atom": -2.462, "structure_is_from": "the Materials Project"}, {"formula": "H2", "share_of_atoms": 0.111}], "energy_above_that_mixture_meV_per_atom": -50}, "notes_on_the_results": {"notes": ["Through its 6 O and 3 Cl, Pu shares faces with 2 Pu, and edges with 6 Pu.", "The formation energy is relative to distorted δ-Pu (not its usual form, antiferromagnetic in r²SCAN, unlike the real metal), O₂ molecules, H₂ molecules and Cl₂ molecules.", "The magnetic order is undecided, since the lowest states are too close to rank with confidence.", "The gap depends on the order: in r²SCAN and on the same k-points, another state, with a net moment of 5.0 μB per formula unit, has a gap that is 0.12 eV narrower."]}, "run_times": {"relaxation_and_ground_state": ["The learned potential PET-OMat, first guess at the structure, which DFT may not use (12 atoms): 13 s on 4 vCPUs (AMD EPYC).", "r²SCAN single point, 7 runs (12 atoms, spin-polarised): from 18 s (96 k-points, light settings) to 5.2 min (80 k-points, light settings) on 4 vCPUs, summing to 9.4 min.", "r²SCAN single point, 15 runs (spin-polarised): from 10 s (24 atoms, 40 k-points, light settings) to 2.2 min (24 atoms, 48 k-points, light settings) on 16 vCPUs, summing to 15 min.", "r²SCAN relaxation (12 atoms, 120 k-points, spin-polarised, 10 steps): 1.8 min on 16 vCPUs (Intel Xeon).", "r²SCAN single point with band energies, 4 runs (24 atoms, spin-polarised): from 60 s (48 k-points, bands at 15 k-points) to 4.0 min (144 k-points, bands at 151 k-points) on 16 vCPUs (Intel Xeon), summing to 8.9 min.", "r²SCAN+SOC single point with band energies, 2 runs (24 atoms, 48 k-points): 16 min (bands at 15 k-points) and 32 min (with a search for the band edges over many further k-points) on 16 vCPUs (Intel Xeon).", "Together these used 20 vCPU-hours."]}}